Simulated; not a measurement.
{"material": "amorphous Al₅₈Y₃₀Hf₁₂ oxynitride with 24% N", "family": "amorphous high-κ oxides", "design": {"base": "Al", "second": "Hf", "second_percent": 12, "third": "Y", "third_percent": 30, "fourth": null, "fourth_percent": 0, "nitrogen": 24}, "nominal_atomic_percent": {"Al": 24.24, "Hf": 5.01, "N": 13.97, "O": 44.24, "Y": 12.54}, "method": "One cell of this glass, which learned potentials quenched from the melt and DFT then relaxed. One cell's values scatter about the glass's. Springs kept the hot anions from pairing. So fast a quench leaves more disorder than a real glass has, and the composition may really crystallise or unmix. VASP then calculated the cells in r²SCAN+rVV10 at one k-point, without spin. A cell counts as relaxed if no force is over 0.15 eV/Å. A learned potential proposes how the ions follow a strain or a field, and directions in which it slides are pinned. That can leave one cell's modulus a fifth too high. The moduli are Voigt's averages, an upper bound. Neighbours are counted within 1.32 times the cation's usual distance to its three nearest anions, and their means are over the cations. The mean bond length averages each kind of bond's median. The formation energy is from the elements' crystals and molecules, whose runs had their own cutoff and k-meshes, with no correction. The electrons' responses are plain r²SCAN's. The spectrum is of independent electrons on a finer mesh, with the empty bands raised by HSE06's shift. Tauc's line is fitted where α is 30,000 to 200,000 per cm, and no gap is given where it ends well below the cells' lowest transitions. The index is at 633 nm, from ε∞ in a finite field, with that spectrum's dispersion.", "check_against_measurements": {"summary": "Against measurements on dense films and bulk glasses of oxides and oxynitrides, this method's mean error, and its root-mean-square error in a change, were: density 1% low and 5% (45 cases); Young's modulus 18% low and 21% (29 cases); index 1% high and 3% (34 cases); dielectric constant κ 3% low and 37% (76 cases); Tauc gap 13% low and 23% (31 cases, and 1 with no value). Over amorphous materials of all sorts, they were 1% high and 2% for 50 bond lengths, and 1% high and 13% for 53 coordination numbers. No formation energy or thermal conductivity was compared.", "properties": {"density": {"bar": "met", "least_change_taken_as_resolved": "12%"}, "Young's modulus": {"bar": "missed, with an error in a change of 21% (23% among films), against a bar of 11% and 64% for predicting no change", "least_change_taken_as_resolved": "26%"}, "refractive index": {"bar": "missed, with an error in a change of 4.1% among films, against a bar of 3.5% and 19% for predicting no change", "least_change_taken_as_resolved": "7%"}, "dielectric constant κ": {"bar": "missed, with an error in a change of 37% (45% among films), against a bar of 15% and 90% for predicting no change", "least_change_taken_as_resolved": "57%"}, "Tauc gap": {"bar": "missed, with an error in a change of 23%, against a bar of 9% and 39% for predicting no change", "least_change_taken_as_resolved": "26%"}, "mean bond length": {"bar": "missed, with an error in a change of 2.7% among films, against a bar of 2% and 22% for predicting no change", "least_change_taken_as_resolved": "4%"}, "mean coordination number": {"bar": "missed, with an error in a change of 13% (15% among films), against a bar of 10% and 69% for predicting no change", "least_change_taken_as_resolved": "17%"}}}, "atoms_in_the_cell": {"Al": 24, "Hf": 5, "N": 14, "O": 43, "Y": 12}, "density_g_per_cm3": 4.593, "youngs_modulus_gpa": 139.244, "mean_coordination": 4.951, "mean_bond_length_angstrom": 2.053, "formation_energy_ev_per_atom": -2.94, "static_dielectric_constant": 12.679, "refractive_index": 1.944, "tauc_gap_ev": 4.162, "bulk_modulus_gpa": 103.871, "shear_modulus_gpa": 54.538, "electronic_dielectric_constant": 3.657, "hse06_gap_between_levels_at_gamma_ev": 3.52, "failures": [], "structure_from_the_learned_potential": {"cubic_cell_side_angstrom": 10.816, "positions_angstrom": {"Al": [[9.291, 5.291, 1.743], [0.786, 9.526, 9.925], [2.96, 9.019, 4.693], [6.575, 5.144, 3.548], [7.969, 3.933, 6.257], [1.846, 8.19, 7.44], [7.517, 9.023, 5.699], [10.372, 2.705, 4.6], [4.974, 4.054, 6.055], [9.751, 9.032, 7.799], [5.713, 4.881, 8.875], [9.078, 0.943, 6.296], [0.478, 2.848, 9.75], [8.575, 0.758, 9.229], [6.989, 3.287, 1.175], [8.535, 7.549, 3.222], [1.213, 10.064, 1.603], [5.743, 7.796, 9.435], [4.477, 9.735, 7.256], [0.781, 6.872, 3.731], [7.698, 6.822, 8.031], [8.67, 8.618, 10.705], [4.112, 10.59, 3.018], [4.544, 2.763, 3.25]], "Hf": [[2.486, 1.693, 0.392], [1.54, 4.267, 2.085], [6.501, 0.298, 0.256], [2.473, 4.728, 8.265], [2.386, 4.752, 5.073]], "N": [[10.807, 1.209, 5.652], [10.18, 8.479, 9.503], [3.323, 8.502, 6.404], [3.892, 3.184, 4.881], [6.398, 4.283, 10.538], [3.708, 5.346, 6.561], [8.387, 10.419, 10.69], [0.8, 2.892, 0.81], [8.38, 5.153, 7.701], [5.87, 6.58, 8.074], [9.607, 2.198, 9.616], [1.134, 0.271, 10.739], [7.733, 2.147, 5.981], [7.24, 1.54, 1.509]], "O": [[6.811, 1.167, 9.198], [5.653, 3.607, 7.613], [5.319, 6.076, 2.79], [2.422, 5.772, 3.357], [9.461, 6.03, 0.159], [4.992, 9.335, 8.966], [8.124, 5.805, 2.985], [5.116, 1.119, 3.417], [4.307, 0.912, 10.498], [4.033, 4.857, 9.452], [9.321, 2.125, 3.329], [9.572, 4.109, 5.417], [2.297, 2.679, 9.291], [0.035, 5.68, 2.454], [1.544, 6.558, 8.185], [3.484, 3.207, 1.853], [2.176, 9.109, 8.925], [4.894, 7.487, 0.174], [8.446, 8.081, 6.963], [8.707, 3.751, 1.233], [5.949, 9.23, 6.396], [0.349, 8.889, 6.749], [1.611, 8.471, 3.733], [10.651, 10.554, 2.479], [1.156, 3.324, 3.976], [4.419, 8.947, 3.699], [8.113, 8.17, 1.615], [0.354, 4.553, 9.115], [6.163, 3.579, 2.82], [8.487, 10.374, 5.096], [2.711, 10.761, 4.457], [3.893, 0.586, 7.177], [10.033, 7.826, 3.934], [1.442, 8.57, 0.631], [9.079, 10.699, 7.753], [2.226, 5.477, 0.577], [5.251, 9.964, 1.44], [2.821, 10.815, 1.822], [6.472, 4.863, 5.316], [7.52, 7.762, 9.624], [0.906, 6.191, 5.374], [7.17, 7.981, 4.284], [1.499, 3.753, 6.719]], "Y": [[5.882, 8.087, 2.265], [2.273, 1.566, 5.814], [4.396, 5.298, 0.808], [0.631, 6.604, 10.391], [10.781, 9.921, 4.545], [8.7, 4.253, 9.775], [10.537, 5.317, 6.933], [7.375, 1.366, 3.89], [5.053, 7.073, 6.037], [4.888, 1.821, 8.617], [3.578, 9.487, 10.689], [9.652, 1.432, 1.216]]}}, "structure_relaxed_by_dft": {"cubic_cell_side_angstrom": 10.807, "positions_angstrom": {"Al": [[9.271, 5.292, 1.736], [0.785, 9.518, 9.911], [2.964, 9.002, 4.683], [6.567, 5.135, 3.552], [7.973, 3.943, 6.244], [1.844, 8.18, 7.432], [7.514, 9.021, 5.702], [10.365, 2.704, 4.6], [4.971, 4.05, 6.058], [9.74, 9.022, 7.789], [5.689, 4.882, 8.873], [9.07, 0.94, 6.293], [0.484, 2.857, 9.727], [8.578, 0.747, 9.219], [6.978, 3.285, 1.178], [8.522, 7.546, 3.235], [1.218, 10.064, 1.588], [5.733, 7.789, 9.425], [4.468, 9.713, 7.242], [0.786, 6.86, 3.716], [7.69, 6.817, 8.034], [8.666, 8.601, 10.698], [4.119, 10.573, 3.006], [4.538, 2.75, 3.254]], "Hf": [[2.488, 1.695, 0.388], [1.534, 4.249, 2.089], [6.502, 0.297, 0.258], [2.469, 4.733, 8.269], [2.376, 4.742, 5.075]], "N": [[10.798, 1.21, 5.656], [10.172, 8.464, 9.492], [3.322, 8.48, 6.395], [3.893, 3.174, 4.886], [6.371, 4.266, 10.53], [3.71, 5.345, 6.554], [8.4, 10.41, 10.686], [0.792, 2.895, 0.796], [8.36, 5.144, 7.696], [5.863, 6.573, 8.061], [9.608, 2.195, 9.577], [1.137, 0.264, 10.734], [7.732, 2.157, 5.98], [7.244, 1.54, 1.507]], "O": [[6.822, 1.163, 9.196], [5.611, 3.599, 7.626], [5.3, 6.069, 2.82], [2.413, 5.764, 3.347], [9.435, 6.038, 0.154], [4.985, 9.331, 8.955], [8.106, 5.803, 2.982], [5.121, 1.111, 3.408], [4.307, 0.922, 10.489], [4.022, 4.924, 9.452], [9.319, 2.124, 3.327], [9.575, 4.119, 5.409], [2.299, 2.68, 9.27], [0.028, 5.674, 2.44], [1.538, 6.556, 8.173], [3.465, 3.184, 1.863], [2.176, 9.109, 8.91], [4.887, 7.484, 0.177], [8.436, 8.069, 6.957], [8.692, 3.751, 1.229], [5.944, 9.238, 6.386], [0.347, 8.881, 6.742], [1.621, 8.452, 3.719], [10.654, 10.55, 2.479], [1.16, 3.311, 3.972], [4.421, 8.933, 3.687], [8.104, 8.173, 1.625], [0.357, 4.561, 9.116], [6.151, 3.576, 2.819], [8.48, 10.368, 5.093], [2.705, 10.745, 4.451], [3.874, 0.567, 7.166], [10.03, 7.819, 3.93], [1.451, 8.564, 0.63], [9.067, 10.681, 7.743], [2.218, 5.457, 0.578], [5.256, 9.957, 1.445], [2.828, 0.005, 1.816], [6.472, 4.859, 5.318], [7.503, 7.76, 9.621], [0.905, 6.191, 5.364], [7.156, 7.974, 4.294], [1.486, 3.77, 6.715]], "Y": [[5.877, 8.065, 2.258], [2.264, 1.562, 5.821], [4.378, 5.297, 0.814], [0.627, 6.595, 10.399], [10.794, 9.911, 4.538], [8.678, 4.234, 9.762], [10.529, 5.339, 6.93], [7.374, 1.37, 3.895], [5.068, 7.06, 6.009], [4.903, 1.788, 8.589], [3.573, 9.481, 10.673], [9.66, 1.423, 1.21]]}}, "run_times": ["melt and quench on the learned potential PET-MAD-S 1.6 (with VASP's single points, to correct its pressure), 6 runs (98 to 103 atoms): 7,004 to 12,800 s each on 4 vCPUs (AMD EPYC).", "r²SCAN+rVV10 relaxation in VASP, 6 runs (98 to 103 atoms): 377 to 837 s each on 16 vCPUs (AMD EPYC, Intel Xeon).", "r²SCAN response to a field in VASP, 4 runs (98 to 103 atoms): 1,336 to 2,513 s each on 16 vCPUs (AMD EPYC).", "r²SCAN+rVV10 force constants in VASP, 4 runs (98 to 103 atoms): 565 to 815 s each on 16 vCPUs (AMD EPYC).", "r²SCAN+rVV10 elastic constants in VASP, 6 runs (98 to 103 atoms): 701 to 1,099 s each on 16 vCPUs (AMD EPYC, Intel Xeon).", "HSE06 levels in VASP, 4 runs (98 to 103 atoms): 195 to 251 s each on 16 vCPUs (AMD EPYC).", "r²SCAN optical spectrum in VASP, 4 runs (98 to 103 atoms): 604 to 1,033 s each on 16 vCPUs (AMD EPYC, Intel Xeon)."]}